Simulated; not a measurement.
{"formula": "Sc2Zr2Rh3", "space_group": "R-3m", "property": "relaxed structure and formation energy", "method": {"name": "r²SCAN", "program": "dft", "known_error": "On alloys and other crystals with few anions or none in our tests, it missed measured formation enthalpies by 0.05 eV per atom and volumes by 1.5% on average. Its competing phases and elements may have used any of our builds. Put on one zero, their energies agreed within 0.13 meV per atom in nine of ten, but about one magnetic run in fifty ended in another state."}, "notes": ["A learned potential took the relaxation's first steps, and DFT finished it. No distortion of lower symmetry was looked for, except any that an order of spins or orbitals brings, so the crystal may be unstable against one.", "The hull is built from a list of measured and predicted phases of these elements, in the same method. Most of those were relaxed by a learned potential and then loosely by DFT, which in a few left the potential's cell as it was.", "In our tests the cohesive energies of 22 transition metals missed by 0.4 eV per atom on average, and a compound carries its elements' errors in proportion.", "The states at the Fermi level are averaged over about 0.1 eV.", "A label such as Rh1 counts that element's sites, in the structure's order.", "The formation energy is relative to hcp Sc (ferromagnetic in r²SCAN, unlike the real metal; the moments lower that metal by about 40 meV per Sc atom), ω-Zr (lower in r²SCAN than its usual form) and fcc Rh.", "Our list of phases has no other structure of this formula, so none was compared."], "structure": {"cell": {"a": 4.552, "c": 22.451}, "sites": [["Sc", "6c", 0, 0, 0.1288], ["Zr", "6c", 0, 0, 0.3796], ["Rh", "3a", 0, 0, 0], ["Rh", "6c", 0, 0, 0.2543]], "relaxed_in": "r²SCAN", "before_relaxation": {"source": "a calculated one from the Alexandria database", "space_group": "R-3m", "cell": {"a": 4.583, "c": 22.45}, "sites": [["Sc", "6c", 0, 0, 0.129], ["Zr", "6c", 0, 0, 0.3799], ["Rh", "3a", 0, 0, 0], ["Rh", "6c", 0, 0, 0.2537]]}}, "values": {"formation_energy_eV_per_atom": -0.809, "energy_above_hull_meV_per_atom": 58, "cohesive_energy_eV_per_atom": 5.92, "band_gap_eV": 0.0, "states_at_fermi_level_per_eV_per_atom": 0.49, "unenhanced_sommerfeld_coefficient_mJ_per_K2_per_mol_of_atoms": 1.15, "density_g_per_cm3": 7.18, "volume_Å3_per_atom": 19.19, "magnetic_order": "none", "dimensions_of_bonding": 3, "is_polar": false, "nearest_neighbours_Å": {"Zr–Rh": 2.73, "Sc–Rh": 2.82}, "neighbours": {"Sc": "5 Rh (1 at 2.82, 3 at 2.86 and 1 at 2.89 Å), 3 Sc at 3.13 Å and 3 Zr at 3.22 Å", "Zr": "7 Rh (3 at 2.73, 1 at 2.81 and 3 at 2.83 Å), 3 Sc at 3.22 Å and 3 Zr at 3.35 Å", "Rh1": "6 Zr at 2.83 Å, 2 Sc at 2.89 Å and 6 Rh at 3.17 Å", "Rh2": "4 Zr (3 at 2.73 and 1 at 2.81 Å), 4 Sc (1 at 2.82 and 3 at 2.86 Å) and 3 Rh at 3.17 Å"}, "lowest_mixture_of_other_formulas": [{"formula": "ScRh", "space_group": "Pm-3m", "share_of_atoms": 0.571, "formation_energy_eV_per_atom": -1.075, "structure_is_from": "the Materials Project"}, {"formula": "Zr2Rh", "space_group": "I4/mmm", "share_of_atoms": 0.429, "formation_energy_eV_per_atom": -0.591, "structure_is_by_analogy": true}], "energy_above_that_mixture_meV_per_atom": 58}, "notes_on_the_results": {"notes": ["The Zr₂Rh in the mixture lies 7 meV per atom below a measured form, which is in space group I4/mcm (COD 1524522).", "No lower state came from starting with parallel or opposed spins."]}, "run_times": {"relaxation_and_ground_state": ["The learned potential PET-MAD, first guess at the structure, which DFT may not use (7 atoms): 15 s on 4 vCPUs (AMD EPYC).", "r²SCAN single point, 9 runs: from 9 s (7 atoms, 108 k-points, spin-polarised) to 23 s (14 atoms, 128 k-points, spin-polarised, light settings) on 4 vCPUs (AMD EPYC), summing to 2.0 min.", "r²SCAN single point, 2 runs (14 atoms, 128 k-points, spin-polarised, light settings): 16 to 18 s each on 16 vCPUs (AMD EPYC).", "r²SCAN relaxation (7 atoms, 256 k-points, 6 steps): 22 s on 4 vCPUs (AMD EPYC).", "r²SCAN relaxation (7 atoms, 864 k-points, 4 steps): 10 s on 16 vCPUs (AMD EPYC).", "r²SCAN single point with band energies (7 atoms, 392 k-points, bands at 180 k-points): 17 s on 4 vCPUs (AMD EPYC).", "Together these used 23 vCPU-minutes."]}}